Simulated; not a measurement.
{"formula": "CaAgTeBr", "space_group": "R-3m", "property": "one free layer's structure and bands, and the energy to peel it off the crystal", "method": {"name": "r²SCAN+rVV10, with HSE06 for the gap that is marked so", "program": "dft", "known_error": "In our tests its exfoliation energies lay within the wide scatter of measurements for three crystals and 35% under the one measurement for a fourth, the gaps of 11 monolayers were on average a fifth narrower than tunnelling spectra give on a substrate (which itself narrows them), and the ionisation energies of three dichalcogenides were within 0.15 eV of the usual values on a substrate, so that with the narrow gaps their affinities came out 0.4 to 0.6 eV too large, while wide-gap BN's ionisation energy was 1.5 eV too small. Those tests were all without HSE06."}, "notes": ["The layer's other figures leave out spin–orbit coupling.", "The shortest contact between the crystal's layers is Br–Br.", "The layer was relaxed with about 14 Å of vacuum between its images, keeping its symmetry, and wasn't tested for distortions or unstable vibrations. Its cell is converged to about 0.3% by its stress, with any steps made between relaxations in fixed cells.", "The space group and the ground state are the bulk crystal's, as are the sizes of the errors in the later notes, though their warnings about the method hold for the layer too.", "The remaining notes are on the crystal's structure and ground state.", "r²SCAN+rVV10 puts Cu's and Ag's filled d levels too high, so such a compound's gap is typically 0.6 to 1.1 eV too narrow, and can close.", "With spin–orbit coupling a gap in r²SCAN+rVV10 is usually too narrow, so it needn't be nearer the real one than the gap without."], "caution": "Some of these results are doubtful; see the notes after them.", "structure": {"free_layer": {"layer_group_in_its_standard_setting": "p-3m1", "cell": {"a": 4.451, "b": 4.451, "gamma": 120.0}, "columns": ["element", "x", "y", "height_Å"], "atoms": [["Ag", 0.3333, 0.6667, -0.779], ["Ag", 0.6667, 0.3333, 0.779], ["Ca", 0.0, 0.0, -3.876], ["Ca", 0.0, 0.0, 3.876], ["Te", 0.6667, 0.3333, -2.059], ["Te", 0.3333, 0.6667, 2.059], ["Br", 0.3333, 0.6667, -5.311], ["Br", 0.6667, 0.3333, 5.311]], "relaxed_in": "r²SCAN+rVV10"}, "bulk_crystal": {"cell": {"a": 4.47, "c": 40.313}, "sites": [["Ag", "6c", 0, 0, 0.1862], ["Ca", "6c", 0, 0, 0.4043], ["Te", "6c", 0, 0, 0.1158], ["Br", "6c", 0, 0, 0.2973]], "relaxed_in": "r²SCAN+rVV10", "starting_structure": "a calculated one from the Alexandria database"}}, "values": {"exfoliation_energy_meV_per_Å2": 12.5, "exfoliation_energy_meV_per_atom": 27, "layer_band_gap_eV": 2.35, "layer_gap_is_direct": true, "layer_valence_top_at": "Γ", "layer_conduction_bottom_at": "Γ", "layer_band_gap_hse06_eV": 2.73, "layer_band_gap_with_spin_orbit_eV": 2.14, "layer_ionisation_energy_eV": 5.32, "layer_electron_affinity_eV": 2.97, "layer_magnetic_order": "none", "layer_thickness_between_outermost_nuclei_Å": 10.62, "layer_strain_when_freed_percent": -0.4, "layer_spacing_in_the_crystal_Å": 13.44, "shortest_contact_between_layers_Å": 3.89}, "ground_state": {"method": "r²SCAN+rVV10", "program": "dft", "energy_above_hull_meV_per_atom": 30, "magnetic_order": "none"}, "notes_on_the_results": {"notes": ["Where the edges lie is less sure than the gap, since other valleys may come close.", "In HSE06, by the DFT code, at the same positions and without spin–orbit coupling, the layer's gap is 2.73 eV, direct or nearly so. The crystal's gap in HSE06 is 2.59 eV.", "In the DFT code's r²SCAN+rVV10, the layer's gap is 2.14 eV with spin–orbit coupling and 2.35 eV without."]}, "run_times": {"this_property": ["r²SCAN+rVV10 single point, 8 runs (8 atoms): from 8 s (25 k-points, cell with vacuum) to 17 s (50 k-points) on 4 vCPUs (Intel Xeon), summing to 94 s.", "r²SCAN+rVV10 relaxation in a fixed cell, 3 runs (8 atoms, 25 k-points, cell with vacuum, 5 steps): 17 to 21 s each on 4 vCPUs (Intel Xeon), summing to 58 s.", "r²SCAN+rVV10 single point with band energies, 4 runs (8 atoms, 25 k-points, cell with vacuum): from 11 s (bands at 8 k-points) to 30 s (bands at 30 k-points) on 4 vCPUs (Intel Xeon), summing to 72 s.", "HSE06 single point with band energies, 2 runs (8 atoms, bands at 1 k-point): 17 s (49 k-points) and 33 s (25 k-points, cell with vacuum) on 16 vCPUs (Intel Xeon).", "r²SCAN+rVV10+SOC single point with band energies, 2 runs (8 atoms, 25 k-points, cell with vacuum): 12 s (bands at 9 k-points) and 22 s (with a search for the band edges over many further k-points) on 16 vCPUs (Intel Xeon).", "Together these used 37 vCPU-minutes."]}}